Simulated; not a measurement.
{"film": "amorphous Ga–Zn oxide (Ga:Zn = 1:5)", "defect": "one H in an oxygen vacancy", "method": "Plane-wave PAW DFT in VASP 6.6.1, with the potentials In_d, Ga_d_GW, Zn, O and H, at 450 eV, in a periodic amorphous cell of about 72 metal atoms, made self-consistent at the one k-point (¼, ¼, ¼). Each run begins with a rough one in PBEsol, which in a charged cell gives a BRMIX warning, as it starts from neutral atoms. Every run is a single point at a structure that r²SCAN relaxed in our DFT code, in a cell that a learned potential had quenched. A defect's structure is a minimum from a search about one site. It needn't be the lowest there, nor its charge the stable one. The cell has one defect for about 100 O, and a uniform background cancels any charge. Its O are matched to the perfect film's by the least movement, which also names any vacant site, and a distance from the defect is from the nearest of that site and its H. r²SCAN and LAK are meta-GGAs, and HSE06 is a screened hybrid. A shift is a core electron's binding energy, as XPS sees it, less its element's mean in the perfect cell. An initial-state shift has no hole, and is that of the depth of r²SCAN's 1s level, for the metals too. A shift with the hole comes from the cost in total energy of taking an electron from one atom's O 1s, In 3d, Ga 2p or Zn 2p shell and out of the cell, while the valence electrons relax, without spin, and the atoms and the other core electrons are held. That cost less the 1s level's depth is set against its mean over eight O, or two atoms of that metal, drawn at random from the perfect cell, and the difference is added to the initial-state shift. A defect's cell is aligned with the perfect one on the levels of the half of the atoms that lie furthest from the defect. The atoms described are any hydroxyl's O, the nearest metal to any H on metal and, where electrons are trapped, the nearby metal or pair of metals whose spheres gain most s electrons in r²SCAN. Beside an H, those must also match the metals that hold the electrons in our DFT code. If that leaves no O or no metal, the most changed one is added, which is that within 4 Å whose 1s level the defect moves most, up or down. In, Ga and Zn count as bonded to O within 2.65, 2.35 and 2.5 Å, and to H within 2.45, 2.2 and 2.25, and H to O within 1.3.", "film's_making": "The film is modelled by 7 cubic, periodic and stoichiometric cells of 150 atoms, with no surface and no hydrogen of their own. A learned potential cooled each from a melt, at 30 K/ps from 1,900 to 700 K, at no pressure. Most compositions were cooled more slowly, but those like this one then tend to crystallise. 1 more of this film's cells was dropped for beginning to crystallise. r²SCAN relaxed the cells to zero pressure, though a cube keeps a shear stress of about 1 GPa, and aged them: it put a vacancy (neutral, and +2) or a proton at each O, or a hydride beside each metal atom, relaxed, undid that and relaxed again, and kept any form that was over 0.04 eV lower with no O–O or metal–metal bond. A wider search can still find lower ones. A sputtered or ALD film isn't made so, and its structure may differ.", "known_errors": "An initial-state shift can have the wrong sign beside a defect: in our first 450 or so defects, r²SCAN's hole added 0.4 to 1.0 eV at a hydroxyl, and took 0.3 to 1.0 eV from a metal with trapped electrons, 0.2 ± 0.1 from a hydride's metal and 0.1 ± 0.2 from an O beside a vacancy. Beside a charged defect that was alone, with no free carriers, the shifts would be roughly 0.2 eV higher for each positive charge and lower for each negative one, which can be 100% of them, and that isn't added. The few drawn atoms leave the zero of the shifts with a hole unsure by about 0.04 eV, or 8% of a shift of 0.5 eV. In five defects' cells, a cutoff of 600 eV or four k-points moved r²SCAN's shifts by at most 0.01 eV, or 2% of their mean size. Between gases, such shifts were within about 5% of those of PySCF with all electrons, though each metal had only two or three gases. No larger cell was tried, and no second code has repeated a film.", "lab_check": "Against hydroxyls' measured O 1s shifts in eight crystalline hydroxides and oxyhydroxides, r²SCAN's were 14% (0.16 eV) off on average, mostly too small, which passes our bar of 25%. LAK's and HSE06's were 12% off. In amorphous InGaZnO₄, ZnGa₂O₄ and ZnAl₂O₄, seven separations of O 1s from a metal's line, less the same in that metal's own oxide, were 92% (0.23 eV) off in r²SCAN, which misses that bar, though the sources themselves scatter by 0.1 to 0.3 eV. The shifts of metal–metal bonds in GaSe and InSe had the right sign and were 33% too small, but are too few for a test. No shift at a vacancy or a hydride was checked.", "series": "XPS shifts: single H atoms in oxygen vacancies in amorphous Ga–Zn oxide (Ga:Zn = 1:5)", "cell": {"name": "cell 3, site 119", "atoms_with_no_defect": "Ga12 Zn60 O78", "side_Å": 12.41, "film's_density_g/cm³": 5.27}, "charge": "+1", "hydrogen_is": "H on metal", "metals_about_the_vacant_site_in_the_perfect_film": "GaZn2", "atoms_within_4_Å_of_the_defect_or_described_below,_by_their_numbers_in_this_cell,_xyz_in_Å": "the vacant site: 0.28 0.18 0.13; H 149: 0.00 0.00 0.00; Ga 6: -1.33 0.49 0.83; Zn 17: 0.63 -1.02 -1.34; Zn 65: 1.40 2.32 0.32; O 135: -0.99 0.28 2.64; O 134: -1.07 -1.51 -2.14; O 81: -2.82 -0.59 0.38; O 133: -1.77 2.25 0.55; O 122: 0.68 2.80 -1.28; O 94: 1.83 2.00 2.02; O 93: 1.90 -0.01 -2.50; Zn 51: 1.02 0.78 3.24; O 146: 1.98 -2.40 -1.03; Zn 57: -2.92 -1.20 -1.60; Zn 40: -1.24 3.22 -1.08; Zn 53: 2.37 1.89 -2.30; O 78: 3.65 1.66 -0.14; Zn 23: -1.25 -1.61 3.15; O 140: -1.57 -3.01 1.93", "atoms": [{"line": "O 1s of atom 94", "is": "the most changed O within 4 Å", "neighbours_(and_how_many_O_each_metal_has)": "Zn at 1.78 Å (3 O), Zn at 1.91 Å (4 O), Zn at 1.91 Å (4 O)", "from_the_defect_Å": 3.05, "in_the_perfect_film": "Zn at 1.87 Å (4 O), Zn at 1.89 Å (4 O), Zn at 1.90 Å (4 O)", "moved_from_there_Å": 0.1, "initial-state_shift_in_r²SCAN_eV": -0.26, "of_which_the_change_from_the_perfect_film_eV": 0.6, "shift_with_the_hole_eV": {"r²SCAN": -0.22, "LAK": -0.22, "HSE06": -0.28}}, {"line": "Ga 2p of atom 6", "is": "the nearest metal to an H on metal", "neighbours": "O at 1.83, 1.85 and 1.90 Å; H at 1.65 Å; nearest metal Ga at 3.09 Å", "from_the_defect_Å": 1.65, "in_the_perfect_film": "O at 1.80, 1.85, 1.87 and 1.92 Å; nearest metal Zn at 3.04 Å", "moved_from_there_Å": 0.06, "initial-state_shift_in_r²SCAN_eV": 0.63, "of_which_the_change_from_the_perfect_film_eV": 0.79, "shift_with_the_hole_eV": {"r²SCAN": 0.44, "LAK": 0.44, "HSE06": 0.46}}], "other_atoms_within_4_Å": {"columns": "the atom (and its neighbours), its distance from the defect in Å, its initial-state shift in r²SCAN, and the change in that from the perfect film, in eV", "rows": ["Zn 17 (3 O and 1 H, was 4 O) 1.79 0.69 1.14", "Zn 65 (3 O, was 4 O) 2.42 1.47 1.62", "O 135 (GaZn3) 2.81 0.48 0.25", "O 134 (GaZn3) 2.83 0.39 0.13", "O 81 (Ga2Zn2) 2.91 0.87 0.10", "O 133 (GaZn2) 2.91 0.15 0.29", "O 122 (Zn4) 3.00 0.27 0.53", "O 93 (Zn4) 3.09 0.17 0.31", "Zn 51 (4 O) 3.25 -0.41 0.15", "O 146 (Zn4) 3.28 -0.02 0.22", "Zn 57 (4 O) 3.53 0.40 0.04", "Zn 40 (4 O) 3.60 0.47 0.14", "Zn 53 (4 O) 3.63 0.13 0.15", "O 78 (Zn4) 3.69 0.05 0.10", "Zn 23 (4 O) 3.75 0.01 0.03", "O 140 (Zn3) 3.91 -0.48 0.03"]}, "initial-state_shifts_in_r²SCAN_of_the_cell's_77_O": {"mean_change_from_the_perfect_film_of_the_10_within_4_Å_eV": 0.26, "greatest_eV": {"here": 0.87, "at_the_same_sites_in_the_perfect_film": 0.77}, "number_over_+0.8_eV": {"here": 1, "at_the_same_sites_in_the_perfect_film": 0}}, "rough_addition_to_the_shifts_beside_the_defect_if_it_were_alone,_with_no_background_or_free_carriers,_as_a_point_charge_in_the_film's_calculated_static_permittivity_eV": 0.24, "mean_seconds_for_one_hole_on_16_vCPUs,_with_the_last_two_starting_from_r²SCAN's_orbitals": {"the start in PBEsol": 206, "r²SCAN": 236, "LAK": 348, "HSE06": 2366}, "run_times": ["r²SCAN ground state, with core levels and field gradients, in VASP, 2 runs (150 atoms): 329 to 393 s each on 16 vCPUs (AMD EPYC).", "single points with a core hole in r²SCAN, then LAK, then HSE06, in VASP, 2 runs (150 atoms): 2,601 to 3,711 s each on 16 vCPUs (AMD EPYC, Intel Xeon).", "LAK ground state, with core levels and field gradients, in VASP (150 atoms): 480 s on 16 vCPUs (Intel Xeon).", "HSE06 ground state, with core levels and field gradients, in VASP (150 atoms): 2,481 s on 16 vCPUs (AMD EPYC)."]}